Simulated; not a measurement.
{"formula": "CaMgSe2", "space_group": "Cmcm", "property": "band gap", "method": {"name": "HSE06, without phonons or spin–orbit coupling, but for the values that name the coupling", "program": "dft", "known_error": "In our tests on 150 semiconductors to which it gave 1 to 4 eV, HSE06 missed the measured gap by 0.3 eV on average, and was up to about 1 eV too narrow in ionic ones."}, "values": {"band_gap_eV": 3.19, "gap_type": "direct", "valence_top_at": "Γ", "conduction_bottom_at": "Γ", "least_direct_gap_eV": 3.19, "band_gap_with_spin_orbit_eV": 3.14}, "structure": {"cell": {"a": 4.222, "b": 16.557, "c": 5.758}, "sites": [["Ca", "4c", 0, 0.1847, 0.25], ["Mg", "4c", 0, 0.4188, 0.25], ["Se", "4c", 0, 0.5717, 0.25], ["Se", "4c", 0, 0.8181, 0.25]], "relaxed_in": "r²SCAN+rVV10", "starting_structure": "a calculated one from the Alexandria database"}, "ground_state": {"method": "r²SCAN+rVV10", "program": "dft", "energy_above_hull_meV_per_atom": 92, "band_gap_eV": 2.94, "magnetic_order": "none"}, "notes_on_the_results": {"notes": ["The gap with spin–orbit coupling is HSE06's, less the 0.05 eV that the coupling takes from the gap in r²SCAN on this structure.", "The remaining notes are on the crystal's structure and ground state.", "The crystal's relaxation began in space group Pnma with 16 atoms in the primitive cell, and ended within 0.03 Å of the higher symmetry of space group Cmcm."]}, "run_times": {"this_property": ["HSE06 single point with band energies (8 atoms, 48 k-points, bands at 4 k-points): 14 s on 16 vCPUs (AMD EPYC).", "r²SCAN single point, 2 runs (8 atoms): 7 s (48 k-points) and 11 s (216 k-points) on 4 vCPUs (AMD EPYC).", "r²SCAN single point with band energies, 3 runs (8 atoms, 48 k-points): from 5 s (bands at 7 k-points) to 14 s (bands at 62 k-points) on 4 vCPUs (AMD EPYC), summing to 26 s.", "r²SCAN+SOC single point with band energies (8 atoms, 48 k-points, with a search for the band edges over many further k-points): 8 s on 16 vCPUs (AMD EPYC).", "Together these used 8.8 vCPU-minutes.", "Of these, the runs added for a study of the band edges with spin–orbit coupling (methods run: r²SCAN, r²SCAN+SOC) used 5.1 vCPU-minutes.", "A calculation may also rest on runs that weren't added for it."]}}